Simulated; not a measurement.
{"formula": "Bi2O2Se", "space_group": "I4/mmm", "property": "the electronic and static permittivities, Born charges and optical vibrations at Γ", "method": {"name": "the dielectric response, starting from the crystal as relaxed in HSE06", "program": "our DFT code", "run_in": "HSE06", "as_run": ["Our DFT code calculated the response to a field and the vibrations at Γ by perturbation theory in HSE06, for the relaxed crystal."], "by_quantity": ["birefringence: HSE06, of the electrons alone, at long wavelengths; in size", "refractive index: HSE06, of the electrons alone, at long wavelengths"], "in_general": "Perturbation theory gives the electronic permittivity and, except in most magnets, the Born charges. Where it can't take the ground state's functional, another stands in. Harmonic vibrations give the ions' part. Against measurements, r²SCAN's electronic permittivity was typically 5% off (HSE06's 2%), at worst 31% high or 66% low, and the top frequency 3%. Across 120 crystals, r²SCAN's static permittivity was typically 4% off below 20, and 21% above. Our DFT code gives the electrons' response and force constants. A repeat uses VASP. Our own scripts take slopes where runs give only forces or Berry phases, impose symmetry and sum rules, find the modes, and apply Gonze and Lee's formulas."}, "notes": ["Our DFT code calculated the response to a field and the vibrations at Γ by perturbation theory in HSE06, for the relaxed crystal."], "caution": "Some of these results are doubtful; see the notes after them.", "structure": {"cell": {"a": 3.876, "c": 12.243}, "sites": [["Bi", "4e", 0, 0, 0.3523], ["O", "4d", 0, 0.5, 0.25], ["Se", "2a", 0, 0, 0]], "relaxed_in": "HSE06", "starting_structure": "a calculated one from the Materials Project"}, "values": {"electronic_permittivity": 10.36, "static_permittivity": null, "refractive_index": 3.218, "birefringence": 0.385, "lowest_optical_vibration_at_Γ_in_cm⁻¹": 22, "highest_vibration_at_Γ_without_the_longitudinal_shift_in_cm⁻¹": 438, "highest_vibration_at_Γ_with_the_longitudinal_shift_in_cm⁻¹": 529}, "notes_on_the_results": {"notes": ["Electronic permittivity ε∞, with the ions held: 11.16 in the plane of a and b and 8.74 along c, with a mean of 10.36. Well below the gap and above the vibrations, the mean gives a refractive index of 3.218, and the birefringence is 0.385, with the lower index for a field along c.", "Born charges in e, as means over directions: Bi +5.91, O −3.99, Se −3.83 (principal values −4.20, −4.20 and −3.08).", "The static permittivity is too unsure to count as a result. It rests on a polar vibration so soft, at 22 cm⁻¹, that a small error in the forces would change it by more than a fifth. As calculated, the static permittivity would be 1020 in the plane of a and b and 194 along c, with a mean of 744. The polar vibrations' mean frequency, weighted by what each adds and taken over inverse squares, is only roughly 22 cm⁻¹.", "Optical vibrations at Γ, without the longitudinal shift, in cm⁻¹: 22* (×2), 42*, 63 (×2), 168, 255* (×2), 367, 394*, 438 (×2). Those marked * are infrared-active. The lowest one's kinetic energy is 78% Se and 19% Bi, and the highest one's 100% O. With the field that a long polar wave brings, the highest frequency in any direction is 529 cm⁻¹, and that vibration's kinetic energy is 93% O."], "on_the_method": {"caveats": ["The static permittivity is too unsure to count as a result. It rests on a polar vibration so soft, at 22 cm⁻¹, that a small error in the forces would change it by more than a fifth."]}}, "run_times": {"this_calculation": ["Our DFT code, HSE06 DFPT Γ-point phonons with their ground state (5 atoms, 147 k-points): 5.2 min on 16 vCPUs (Intel Xeon).", "Our DFT code, HSE06 single point (5 atoms, 75 k-points): 12 s on 16 vCPUs (Intel Xeon).", "Our DFT code, HSE06 DFPT permittivity and Born charges with their ground state (5 atoms, 75 k-points, 1,008-point k-mesh for the field's response in a reduced basis, 2,816-point k-mesh for the sum of the electric susceptibility, 3×3×3 k-mesh for the exact exchange in that response): 3.7 min on 32 vCPUs (AMD EPYC).", "Together these used 3.4 vCPU-hours."]}}